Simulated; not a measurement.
{"property": "adsorption energy", "adsorbate": "S", "adsorbate_name": "sulfur atom", "adsorbate_formula": "S", "surface": "bare cubic TaN(100), distorted", "series": ["Adsorption of single atoms on bare cubic TaN(100), distorted, changing the element"], "definition": "The energy of the slab with one adsorbate, less those of the relaxed clean slab and the free adsorbate, so that a negative one means binding. It has no zero-point, thermal or spin–orbit term.", "method": "Plane-wave PAW DFT, with a dipole correction and Gaussian smearing of 0.2 eV, extrapolated to none. r²SCAN+rVV10 relaxed the slabs at a cutoff of 570 eV with a Γ-centred 3×3 mesh. rev-vdW-DF2, vdW-DF2 and RPBE each relaxed the lowest structure and its references again, with no search of its own (so a looser form may be lower in it) and with the slab scaled to its own lattice, at 510 eV (570 for vdW-DF2). The free adsorbate is in a box, at Γ with 0.01 eV of smearing. The DFT code's cutoffs are the middle of a smooth edge, and its single points have its search for lower electronic states. The slab's runs have no spin, and that with the adsorbate was tested for a magnetic state.", "slab": "The slab was cut from the bulk crystal, with 3 atomic layers. The lowest is held at the bulk's places. The best arrangements from annealing with the learned potential PET-MAD-S were at most 0.01 eV lower in DFT. Its cell has 48 Ta and 48 N, and one adsorbate on one side, which is 0.65 per nm².", "search": "The learned potential PET-MAD with D3 and another learned potential proposed poses from 128 starts and 8 further moves. DFT took a few steps in 8 trials, and went on to relax 3. The search didn't look for reactions with the surface or for sites beneath it, which may lie lower. Starts were put in contact, so a barrier may lie between the gas and a structure here.", "known_errors": "Against 5 measured energies of small molecules on RuO₂, IrO₂ and TiN, r²SCAN+rVV10 failed our check. It missed them by 0.47 eV on average (41% of their mean), mostly binding too strongly. The other methods' errors in the energies were 31% in rev-vdW-DF2, 17% in vdW-DF2 and 36% in RPBE. None of those adsorbates had S. Against the RPA on its own structures, on Cu, Ru, Mo and TiN, r²SCAN+rVV10 bound molecules more strongly by 0.42 eV on average (44%, in 38 cases), and atoms and radicals by 0.45 eV (12%, in 17). rev-vdW-DF2 did so by 21% and 13%. In 70 random cases, two searches that were at least as thorough as this one differed by over 0.05 eV in five (by up to 1.2 eV, or about 50%), and in a sixth only one of them found a minimum with the molecule whole. So a lower structure is missed in a few per cent or more. In 25 cases, 1.3 to 2 times the area moved the energy by 0.02 eV on average (1%), and 0.19 at most. On ten metallic faces two more held layers moved CO's and O's energies by 0.06 eV on average (2%), and by 0.13 at most. ", "notes": ["Real cubic TaN has vacancies. This perfect, thin slab distorts, which lifts one top N in four and lowers the energy by about 0.17 eV for each top Ta. That pattern is this cell's, not a measured one, and an adsorbate can change it.", "The energies here count from a higher, metastable form."], "adsorption_energy_eV": {"r²SCAN+rVV10": -5.1, "rev-vdW-DF2": -4.92, "vdW-DF2": -4.78, "RPBE": -4.56}, "in_r²SCAN+rVV10": {"geometry": {"about": "A bond here is a distance within 0.4 Å of the sum of two covalent radii, or 0.3 Å with H.", "binding": "It is bonded to 1 Ta of the surface.", "bonds_to_the_surface": {"adsorbate S to surface Ta (which had 5 N among its neighbours)": {"ang": [2.17], "bond_index_ICOBI": [1.99]}}, "height_of_its_lowest_S_over_the_outermost_N_ang": 2.29, "largest_move_in_the_slab_but_for_H_ang": {"Ta": 0.63}, "shortest_distance_to_its_periodic_images_ang": 12.41}, "parts_of_the_energy_eV": {"straining_the_slab": 1.8, "joining_the_two_in_those_shapes": -6.9}, "rVV10's_term_within_the_whole_eV": -0.1, "bader_charges_e": {"net_on_the_adsorbate's_atoms": -0.83, "at_its_closest_bonds_before_and_after": {"surface Ta (which had 5 N among its neighbours)": [1.82, 2.31]}}, "work_function_clean_and_covered_eV": [3.35, 3.86], "d_band_centre_of_the_clean_site_from_the_fermi_level_eV": {"Ta": 0.56}, "moments_muB": {"free_adsorbate": 2.0, "clean_slab": 0.0, "slab_with_the_adsorbate": 0.0, "of_which_on_the_adsorbate_by_hirshfeld": 0.0}, "vibrations": {"about": "Harmonic and unscaled. The slab is fixed but for atoms bonded to the adsorbate (unless 6.5 or more times as heavy as their partner), so some modes are partly the slab's. The zero-point change is with all of it fixed. The adsorbed list has only modes with over 12% of their kinetic energy on the adsorbate. Modes against the surface are rough, and those under 100 cm⁻¹ aren't listed.", "adsorbed_per_cm": [503], "change_of_zero_point_energy_on_adsorption_eV": 0.04}, "other_relaxed_structures": [{"binding": "It is bonded to 2 Ta of the surface.", "closest_bonds": ["adsorbate S to surface Ta (which had 5 N among its neighbours), 2.46 Å", "adsorbate S to surface Ta (which had 5 N among its neighbours), 2.46 Å"], "energy_from_the_same_zero_eV": -5.02}], "structure": {"about": "In Å, from the slab's nearest atom, with z along the outward normal.", "cell_ang": [[12.409, 0.0, 0.0], [0.0, 12.409, 0.0], [0.0, 0.0, 22.0]], "adsorbate": ["S 0.10 -0.07 2.17"], "nearest_atoms_of_the_slab": ["Ta 0.00 0.00 0.00", "N 1.47 -1.51 -0.57", "N -1.54 1.53 -0.37", "N 1.51 1.55 -0.50", "N -1.57 -1.50 -0.47", "Ta 3.20 0.11 -0.61", "Ta -0.16 -3.19 -0.64", "Ta -3.16 0.10 -0.65", "Ta -0.13 3.21 -0.65", "N -0.09 0.12 -2.65"]}}, "as_the_other_functionals_relaxed_it": {"rev-vdW-DF2": {"lattice_longer_by_percent": 0.4, "bond_from_its_S_to_Ta_ang": 2.18}, "vdW-DF2": {"lattice_longer_by_percent": 2.9, "binding": "It is bonded to 1 Ta of the surface. Within the slab 1 Ta–N bond opened.", "bond_from_its_S_to_Ta_ang": 2.2}, "RPBE": {"lattice_longer_by_percent": 1.2, "binding": "It is bonded to 1 Ta of the surface. Within the slab 1 Ta–N bond opened.", "bond_from_its_S_to_Ta_ang": 2.19}}, "orbital_levels_from_the_vacuum_eV": {"about": "An empty level within 1.2 eV of the vacuum is left out.", "r²SCAN+rVV10": {"free_adsorbate": {"highest_filled": -6.37, "lowest_empty": -5.07}}}, "runs_below": "They are those on the slab with its adsorbate, and any that ran out of memory. The references' had like inputs, and are left out with their warnings. The first steps were stopped after six on purpose, which the DFT code can call a failure.", "run_times": ["run in the DFT code that needed more memory, 14 runs: 101 to 670 s each on 8 vCPUs (AMD EPYC, Intel Xeon).", "relaxations with a learned potential, and not DFT (97 atoms): 11 s on one shared H100.", "search for poses with the learned potential PET-MAD-S 1.6.0 and D3 (97 atoms): 420 s on 16 vCPUs (AMD EPYC).", "r²SCAN+rVV10 first steps from several poses in the DFT code, 2 runs (97 atoms): 1,441 to 3,334 s each on 16 vCPUs (AMD EPYC, Intel Xeon).", "r²SCAN+rVV10 relaxation, 3 runs (97 atoms): 341 to 912 s each on 16 vCPUs (AMD EPYC, Intel Xeon).", "r²SCAN+rVV10 forces at displaced structures, for vibrations, in the DFT code (97 atoms): 1,502 s on 16 vCPUs (AMD EPYC).", "run in the DFT code that needed more memory: 4,728 s on 16 vCPUs (Intel Xeon).", "r²SCAN+rVV10 single point (97 atoms): 3,277 s on 32 vCPUs (AMD EPYC).", "r²SCAN+rVV10 single point (97 atoms): 353 s on 16 vCPUs (AMD EPYC).", "rev-vdW-DF2 relaxation (97 atoms): 1,171 s on 16 vCPUs (Intel Xeon).", "rev-vdW-DF2 single point (97 atoms): 187 s on 16 vCPUs (AMD EPYC).", "vdW-DF2 relaxation (97 atoms): 558 s on 16 vCPUs (AMD EPYC).", "vdW-DF2 single point (97 atoms): 335 s on 16 vCPUs (Intel Xeon).", "RPBE relaxation (97 atoms): 840 s on 8 vCPUs (Intel Xeon).", "RPBE single point (97 atoms): 205 s on 16 vCPUs (Intel Xeon)."]}